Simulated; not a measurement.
{"formula": "Sc3CoRh2", "space_group": "P4/mmm", "property": "magnetic ground state among collinear orders", "method": {"name": "r²SCAN", "program": "dft", "known_error": "On metals of V to Ni other than oxides and halides in our tests, it told rightly whether a magnet has a net moment or is an antiferromagnet in 82 of 96, made strong magnets' net moments 14% too large on average, and gave moments to 13 of 22 that have no magnetic order. Its competing phases and elements may have used any of our builds. Put on one zero, their energies agreed within 0.13 meV per atom in nine of ten, but about one magnetic run in fifty ended in another state."}, "notes": ["The moments are spins alone, and a site's is that within a sphere whose radius is about 0.4 of its atom's shortest bond.", "A label such as Sc1 counts that element's sites, in the structure's order.", "The polarisation is averaged over about 0.1 eV.", "Moments that are too large can reverse the polarisation's sign, as they do in iron.", "In our tests r²SCAN made most magnetic metals' net moments too large, a few by over half. A weak moment can be several times too large, and even a large one may not be real."], "caution": "Some of these results are doubtful; see the notes after them.", "values": {"magnetic_order": "ferromagnetic", "kind_of_order_is_decided_in_this_method": true, "net_moment_μB_per_formula_unit": 0.38, "magnetisation_T": 0.046, "site_moments_μB": {"Sc1": -0.03, "Sc2": -0.19, "Co": 1.24, "Rh": 0.04}, "spin_polarisation_at_fermi_level_percent": 31, "list_of_orders": [{"order": "parallel spins", "energy_meV_per_magnetic_atom": 0}, {"order": "spins opposed in none of the Co–Co pairs at 3.18 Å, none at 4.50 Å and half at 9.61 Å", "energy_meV_per_magnetic_atom": 19.8}, {"order": "spins opposed in none of the Co–Co pairs at 3.18 Å, none at 4.50 Å and all at 9.61 Å", "energy_meV_per_magnetic_atom": 28}, {"order": "spins opposed in half of the Co–Co pairs at 3.18 Å, all at 4.50 Å and none at 9.61 Å", "energy_meV_per_magnetic_atom": 46}, {"order": "spins opposed in all of the Co–Co pairs at 3.18 Å, none at 4.50 Å and none at 9.61 Å", "energy_meV_per_magnetic_atom": 141}]}, "structure": {"cell": {"a": 3.184, "c": 9.593}, "sites": [["Sc", "1a", 0, 0, 0], ["Sc", "2g", 0, 0, 0.339], ["Co", "1d", 0.5, 0.5, 0.5], ["Rh", "2h", 0.5, 0.5, 0.168]], "relaxed_in": "r²SCAN", "starting_structure": "a calculated one from the Alexandria database"}, "ground_state": {"method": "r²SCAN", "program": "dft", "energy_above_hull_meV_per_atom": 0}, "notes_on_the_results": {"notes": ["By their coarse meshes of k-points, the list's energies can be several meV off.", "This is the lowest state found from nine collinear starts. The list's distances and energies, per Co, are from rougher runs with fewer k-points, on the structure relaxed from parallel spins. With the two compared states relaxed and with the full k-points, the best other state of short period (spins opposed in none of the pairs at 3.18 Å, none at 4.50 Å and all at 9.61 Å) lies 14.4 meV per Co higher. An order that turns over less often, as with two layers up and two down, or unevenly, as with one spin in four, lies closer to parallel spins, at +10.4 meV per Co with the full k-points, but isn't counted as the best other state. The list leaves out further states, from +82 up."]}}